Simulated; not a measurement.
{"formula": "Sc2GeTe4", "space_group": "C2/m", "property": "point defect", "of": {"defect": "N on Te's site", "site": ["Te", "4i", 0.1211, 0, 0.4554]}, "method": {"name": "r²SCAN+rVV10 supercell at one k-point, searched from several starting structures in PBEsol, corrected for its size, and set against HSE06's band edges", "program": "VASP 6.6.1, with our DFT code for the band edges and the permittivity, and pydefect 0.10.1 for the correction", "known_error": "Twenty-four acceptors' levels were 0.26 eV from measured ones on average, and mostly too deep; formation energies were 0.5 eV off for Schottky and Frenkel pairs, nearly all in halides, and a like calculation of neutral oxygen vacancies was 0.8 eV off."}, "notes": ["Only the nearest neighbours are listed, so longer bonds may be left out.", "The remaining notes are on the crystal's structure and ground state.", "With spin–orbit coupling a gap in r²SCAN+rVV10 is usually too narrow, so it needn't be nearer the real one than the gap without."], "caution": "Some of these results are doubtful; see the notes after them.", "structure": {"cell": {"a": 15.418, "b": 4.139, "c": 7.21, "beta": 116.27}, "sites": [["Sc", "4i", 0.2596, 0, 0.2782], ["Ge", "2a", 0, 0, 0], ["Te", "4i", 0.1211, 0, 0.4554], ["Te", "4i", 0.3653, 0, 0.0242]], "relaxed_in": "r²SCAN+rVV10", "starting_structure": "a calculated one from the Alexandria database"}, "values": {"host_band_gap_eV": 0.8, "stable_charges": [0, -1], "transition_levels": [{"charges": "0/-1", "above_valence_band_eV": 0.0, "below_conduction_band_eV": 0.8, "kind": "shallow acceptor"}], "formation_energy_with_fermi_level_at_valence_band_top_eV": {"0": 1.33, "-1": 1.34}, "formation_energy_with_fermi_level_in_mid_gap_eV": 0.94, "growth_for_these_energies": {"favours_the_defect": "most", "chemical_potentials_from_elements_at_0_K_eV": {"N": -1.03, "Te": -0.08}, "in_equilibrium_with": ["the phases into which the crystal would decompose, in its place", "N₂ gas at 1000 K and 1 bar", "solid Sc₂Te₃ from the Materials Project", "solid ScN from the Materials Project"]}}, "ground_state": {"method": "r²SCAN+rVV10", "program": "our DFT code", "energy_above_hull_meV_per_atom": 52, "magnetic_order": "none"}, "notes_on_the_results": {"notes": ["Charges from +1 to −1 were calculated, in a supercell of 56 atoms whose images lie 11.0 Å apart. There, at one mean-value k-point, away from Γ, VASP relaxed nine defect structures with PBEsol, and then, with r²SCAN+rVV10, the best at each charge that the defect held. A relaxation stops, often at its first step in the second functional, once it is predicted to gain under 4 meV more in the first or 8 meV in the second, and that gain is counted. One that runs out of steps may have up to 50 meV left. The size correction (after Kumagai and Oba) uses a static permittivity of 24 to 72 by axis. Of two sites it is on the one that is lowest at a charge of −1, by 0.94 eV in PBEsol. Its other charges were started only there, and on another site its levels may differ.", "Aligned by the mean electrostatic potential, HSE06's valence-band top lies 0.12 eV below r²SCAN+rVV10's, and its conduction-band bottom 0.21 eV above r²SCAN+rVV10's, whose gap is 0.47 eV with the supercell's settings. These values leave out spin–orbit coupling, which narrows the ground state's gap by 0.12 eV. Unless it is said below, a deep level stays put while those edges move, so its depth changes by that edge's shift.", "The level (0/−1) is shallow: no deeper state of its hole was found by a search that began in PBEsol, and a hydrogen-like model with a calculated band mass of 0.59 free-electron masses binds it by under 0.01 eV.", "At a charge of −1, it has 3 Sc at 1.99 to 2.01 Å, where Te had 3 Sc at 2.87 to 2.93 Å and 1 Ge at 2.97 Å (of which 1 Ge is now 3.77 Å away), and lies 1.0 Å off the site.", "These energies put the crystal 52 meV per atom above its competing phases of other formulas, so it is taken as level with them, which narrows the chemical potentials' range or fixes them.", "N₂ is taken as no richer than at 1000 K and 1 bar, and all else is at 0 K. No growth is in equilibrium with so unstable a crystal. Its own atoms' chemical potentials are on average 0.05 eV higher than those that are used, and one element's may be many times that, which would shift the formation energies, but not the levels.", "The remaining notes are on the crystal's structure and ground state.", "In r²SCAN+rVV10, a gap as narrow as this crystal's is often half the real one, or less."]}, "run_times": {"this_property": ["Our DFT code, r²SCAN single point, 2 runs (7 atoms): 8 s (48 k-points) and 14 s (200 k-points) on 4 vCPUs.", "Our DFT code, r²SCAN single point with band energies, 3 runs (7 atoms, 135 k-points): from 15 s (bands at 205 k-points) to 39 s (bands at 52 k-points) on 4 vCPUs, summing to 74 s.", "Our DFT code, HSE06 single point with band energies (7 atoms, 80 k-points, bands at 5 k-points): 1.9 min on 16 vCPUs (AMD EPYC).", "Our DFT code, r²SCAN single point with band energies (7 atoms, 108 k-points, bands at 4 k-points): 11 s on 4 vCPUs (AMD EPYC).", "Our DFT code, r²SCAN DFPT Γ-point phonons, permittivity and Born charges with their ground state (7 atoms, 135 k-points, 525-point k-mesh for the density and further k-points of its own for the field's response): 1.7 min on 16 vCPUs (Intel Xeon).", "pydefect, finite-size charge corrections, 8 runs: 2 to 3 s each on 4 vCPUs (AMD EPYC), summing to 17 s.", "Its runs, timed or not, include those on the perfect crystal, and any on an element, but not those behind its hull of competing phases."]}}